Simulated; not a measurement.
{"formula": "BiGa2Al(BO3)4", "space_group": "C2", "property": "orbital make-up of the electronic states", "method": {"name": "r²SCAN, with Löwdin's projections of the states", "program": "our DFT code", "known_error": "In our tests on 61 crystals, our DFT code and VASP agreed within 0.05 eV on a centre and 1 point on a share nine times in ten, but another choice of orbitals often changes a share by 10 to 60% of itself, and typically moves a centre by 0.1 eV, or by 0.3 for an early metal's d and 0.7 for a metal's p."}, "notes": ["Our DFT code projects the states on free atoms' orbitals, made orthogonal by Löwdin's method, and our own script averages over energy, so counts and shares are approximate.", "A shell's centre is the mean energy of the middle 80% of its filled states, over all its element's atoms, and its marks are the means around their 10% and 90% points. Its count includes its share of the bonds, so a formally empty shell has one too.", "What a shell has below the lowest energy that is counted, as in the 2s bands of N, O and F, is left out, so its count can be short.", "Energies are from the valence-band top, and states are counted down to −12 eV, or −17 for Bi 6s and Ga 4s. A shell may have gaps between its marks, so its centre is a mean and needn't be a level. Weight in a distant band can pull a mark far out, and the centre too.", "The shares of the highest filled and the lowest empty state are means over any states that are degenerate with them. Those within 0.3 eV can differ, since a flatter band nearby can outweigh that state.", "The rest of the states lies in shells that aren't named, such as most elements' outer s, or in no orbital, as between the atoms.", "These states are calculated without spin–orbit coupling, which would split Bi 6p.", "The remaining notes are on the crystal's structure and ground state.", "With spin–orbit coupling a gap in r²SCAN is usually too narrow, so it needn't be nearer the real one than the gap without."], "values": {"filled_shells": {"Bi 6s": {"electrons_per_atom": 1.9, "centre_eV": -8.14, "lower_mark_eV": -10.0, "upper_mark_eV": -0.7}, "Bi 6p": {"electrons_per_atom": 1.2, "centre_eV": -4.32, "lower_mark_eV": -6.3, "upper_mark_eV": -2.1}, "Ga 4s": {"electrons_per_atom": 0.5, "centre_eV": -7.14, "lower_mark_eV": -8.5, "upper_mark_eV": -3.4}, "Ga 4p": {"electrons_per_atom": 0.8, "centre_eV": -4.98, "lower_mark_eV": -7.4, "upper_mark_eV": -2.1}, "Al 3p": {"electrons_per_atom": 0.7, "centre_eV": -5.03, "lower_mark_eV": -7.5, "upper_mark_eV": -2.2}, "B 2p": {"electrons_per_atom": 1.0, "centre_eV": -5.08, "lower_mark_eV": -7.1, "upper_mark_eV": -2.6}, "O 2p": {"electrons_per_atom": 5.0, "centre_eV": -3.41, "lower_mark_eV": -7.1, "upper_mark_eV": -1.0}}, "shares_within_0.3_eV_of_the_valence_band_top_percent": {"O 2p": 85, "Bi 6s": 11, "B 2p": 1, "the rest": 2}, "shares_within_0.3_eV_of_the_conduction_band_bottom_percent": {"Bi 6p": 64, "O 2p": 13, "B 2p": 5, "Ga 4s": 3, "Ga 4p": 2, "Al 3p": 1, "the rest": 12}, "shares_of_the_highest_filled_state_percent": {"O 2p": 87, "Bi 6s": 11, "the rest": 2}, "shares_of_the_lowest_empty_state_percent": {"Bi 6p": 64, "O 2p": 12, "B 2p": 5, "Ga 4s": 3, "Ga 4p": 2, "the rest": 13}}, "structure": {"cell": {"a": 7.351, "b": 9.45, "c": 6.007, "beta": 113.42}, "sites": [["Bi", "2a", 0, -0.0005, 0], ["Ga", "4c", 0.2248, 0.2219, 0.5557], ["Al", "2a", 0, 0.554, 0], ["B", "2b", 0, 0.4998, 0.5], ["B", "2b", 0, 0.9442, 0.5], ["B", "4c", 0.222, 0.2776, 0.0556], ["O", "2b", 0, 0.0896, 0.5], ["O", "2b", 0, 0.3535, 0.5], ["O", "4c", 0.0672, 0.5717, 0.3461], ["O", "4c", 0.0919, 0.8763, 0.3731], ["O", "4c", 0.1719, 0.2013, 0.2169], ["O", "4c", 0.1975, 0.421, 0.0286], ["O", "4c", 0.1999, 0.7031, 0.0842]], "relaxed_in": "r²SCAN", "starting_structure": "a calculated one from the Materials Project"}, "ground_state": {"method": "r²SCAN", "program": "our DFT code", "energy_above_hull_meV_per_atom": 8, "magnetic_order": "none"}, "notes_on_the_results": {"notes": ["The remaining notes are on the crystal's structure and ground state.", "Without spin–orbit coupling, a wide gap in r²SCAN of an oxide of Bi is typically within about 10% of the measured edge of absorption."]}, "run_times": {"this_property": ["Our DFT code, r²SCAN single point with density of states (20 atoms, 5×5×5 k-mesh, 10×10×10 k-mesh for the density of states): 56 s on 16 vCPUs (AMD EPYC)."]}}